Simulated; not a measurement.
{"formula": "Al4Si", "space_group": "I4/m", "property": "electric field gradients and quadrupole couplings", "method": {"name": "r²SCAN", "program": "dft", "known_error": "In our tests on 74 crystals, 83 quadrupole couplings of various elements lay typically 10% from the measured ones, and within 25% four times in five, though small ones can be far off."}, "notes": ["The gradients are for atoms at rest. Vzz is the tensor's principal value of largest size. A coupling is the size of eQVzz/h, for the isotope's tabulated quadrupole moment Q (Stone, IAEA, INDC(NDS)-0833, 2021)."], "caution": "Some of these results are doubtful; see the notes after them.", "structure": {"cell": {"a": 6.294, "c": 3.891}, "sites": [["Al", "8h", 0.2013, 0.4002, 0], ["Si", "2a", 0, 0, 0]], "relaxed_in": "r²SCAN", "starting_structure": "a calculated one from the Alexandria database"}, "values": {"sites": {"Al": {"Vzz_1e21_V_per_m2": 0.43, "asymmetry": 0.79, "Vzz_axis": "at right angles to c", "isotope": "27Al", "quadrupole_coupling_size_MHz": 1.54, "highest_NQR_line_MHz": 0.42}, "Si": {"Vzz_1e21_V_per_m2": -0.44, "asymmetry": 0.0}}}, "ground_state": {"method": "r²SCAN", "program": "dft", "energy_above_hull_meV_per_atom": 119, "magnetic_order": "none"}, "notes_on_the_results": {"notes": ["By Löwdin's projections, Al's p orbital along the axis of Vzz holds 0.66 electrons, and the two across it 0.69 each on average. These counts move charge from anions to cations, so they compare only between sites with like neighbours, and to about 0.03 electron. In our tests an imbalance of under 0.2 electron followed the gradient poorly.", "At Si, a coarser mesh of k-points may change the gradient by up to a quarter, or by 0.04 × 10²¹ V/m² where it is small."]}, "run_times": {"this_property": ["r²SCAN single point with electric field gradients (5 atoms, 4,860 k-points): 4 s on 16 vCPUs (AMD EPYC).", "r²SCAN single point with electric field gradients (5 atoms, 2,592 k-points): 8 s on 4 vCPUs (AMD EPYC).", "r²SCAN single point (5 atoms, 1,215 k-points): 6 s on 4 vCPUs (AMD EPYC).", "Together these used 2.0 vCPU-minutes."]}}